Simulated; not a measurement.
{"formula": "Sc4Ir2Pd", "space_group": "R-3m", "property": "optical response and colour of a metal", "method": {"name": "r²SCAN", "program": "dft", "known_error": "In our tests on 21 metals, its reflectance near 633 nm missed the measured one by 4 percentage points in the median, but by 19 to 28 in copper, TiN and AuAl₂, and in an earlier test by 38 in VN."}, "notes": ["The spectrum is that of independent particles, without local fields or spin–orbit coupling. The free electrons' damping isn't calculated, but taken as 0.1 eV. The transitions between bands are smeared by 0.1 eV, and their lifetimes, which would smooth peaks and dips, are left out.", "A reflectance is a flat surface's at normal incidence, and the colour is that of its mirror reflection in daylight. They and ε are means over polarisations. The film is free-standing and has that mean ε, and the sunlight is AM1.5G. The sphere is far smaller than the wavelength, and a value for a range is a mean over photon energy.", "The lowest plasmon is taken as the first energy at which ε₁ rises through zero with an ε₂ under 2, or under 5 if that zero is sharp. The strongest peak of energy loss can lie far higher. Over 8 eV ε₁ often grazes zero, so the plasmon can be many eV wide, and another zero could have counted. Its energy hasn't been tested against measurement."], "structure": {"cell": {"a": 4.545, "c": 22.129}, "sites": [["Sc", "6c", 0, 0, 0.1283], ["Sc", "6c", 0, 0, 0.3796], ["Ir", "6c", 0, 0, 0.2515], ["Pd", "3a", 0, 0, 0]], "relaxed_in": "r²SCAN", "starting_structure": "a calculated one from the Alexandria database"}, "values": {"unscreened_plasma_energy_of_free_electrons_eV": 4.1, "polarisation_of_plasmon_and_onset": "none, as they are those of the mean ε", "lowest_plasmon_eV": 11.26, "interband_onset_eV": null, "reflectance_percent": {"450 nm": 42, "550 nm": 53, "633 nm": 53, "650 nm": 53}, "permittivity_at_633_nm": {"ε1": 0.57, "ε2": 20}, "interband_ε2": {"0.5 eV": 28, "0.75 eV": 22, "1 eV": 26, "1.25 eV": 20, "1.5 eV": 24, "2 eV": 19, "3 eV": 9.9, "5 eV": 13}, "colour_CIELAB": {"L*": 77, "a*": -3, "b*": 10, "C*": 10}, "sunlight_absorbed_by_an_opaque_piece_percent": 47, "daylight_through_a_10_nm_film_percent": 26, "width_of_hyperbolic_range_eV": 0.0, "absorption_of_a_small_sphere_in_water_um2_per_um3": {"400 to 700 nm": 18, "700 to 1350 nm": 5.5}, "mean_interband_ε2_from_800_to_2500_nm": 23}, "ground_state": {"method": "r²SCAN", "program": "dft", "energy_above_hull_meV_per_atom": 0, "magnetic_order": "none"}, "notes_on_the_results": {"notes": ["The free electrons' plasma energy is 4.10 eV (4.1 across c and 4.2 along c). The mean ε₁ first rises through zero at 0.85 eV, but with an ε₂ of 26 that is too damped to count as a plasmon. The lowest zero that is sharp, or has little loss, is the plasmon at 11.26 eV.", "Up to 8 eV, the mean ε₂ of the transitions between bands has a local peak of 14 at 4.3 eV. It is already over 1 at 0.3 eV, the lowest energy that is looked at, so no onset is given. A clear window, in which it stays under 1 just above the plasmon, is looked for only where the plasmon lies under 5 eV.", "At 633 nm, by axis, ε is −0.96 + 21i across c and 3.6 + 18i along c. Depending on the polarisation, it reflects 55% across c and 48% along c, a contrast of 7 points.", "The absorption of a small sphere of it in water has no strong, clear peak between 0.5 and 5 eV, but rises to 41 μm² per μm³ by 5 eV. The sphere's plasmon needs ε₁ near −3.5 and a small ε₂.", "From 1.82 eV to 2.26 eV, ε₁ is negative for one polarisation and positive for another, and that is the widest of several such stretches. But to count as hyperbolic it has to be larger in size than ε₂ in both, and no such range is 0.05 eV wide. Within that stretch it comes nearest at 2.13 eV, where ε is −1.8 + 18i across c and 1.7 + 18i along c."]}, "run_times": {"this_property": ["r²SCAN single point with independent-particle optics (7 atoms, 500 k-points, 123 bands, k·p interpolation between the k-points): 72 s on 4 vCPUs (AMD EPYC)."]}}